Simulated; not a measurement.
{"property": "XPS core-level shifts at a defect", "host": "4H-SiC", "formula": "SiC", "space_group": "P6_3mc", "defect": "an interstitial Pt", "symbol": "Pt_i(0)", "charge": 0, "series": ["Core-level shifts of the host's atoms around an interstitial guest in 4H-SiC"], "method": "Every value is calculated by DFT, and not measured, in the plane-wave PAW program VASP 6.6.1. The cell has 160 sites, on a lattice from r²SCAN in our DFT code, with one mean-value k-point, a cutoff of 410 eV and the PAW files C, Pt and Si_GW. The start is the lowest state of this charge in an earlier search of many sites, shapes and spins, in r²SCAN and HSE06. Its relaxation is in the meta-GGA r²SCAN, as a closed shell. That state's bonds, charges and core levels are used to choose at most three atoms, within 5.5 Å of the defect. On that structure, r²SCAN, the screened hybrid HSE06 and the GGA PBEsol give each one's binding energy as the difference of two total energies (ΔSCF), without and with a whole core hole. Its electron leaves the cell, the valence electrons relax, and the atoms and the other core electrons are held. The hole has no spin, and there is no spin–orbit coupling. Such an energy holds a constant of the PAW file, so only its shift is given, from a reference in the same supercell. Our own code aligns each cell with the perfect one by its far atoms' core levels, and takes out the potential of a charged defect's images, as Kumagai and Oba's point charges (Phys. Rev. B 89, 195205) in the crystal's calculated static permittivity. Bader charges are from critic2, with the smooth valence density summed in the whole density's basins, so they can differ from all-electron ones. The warm-ups start from neutral atoms' density, which in a charged cell draws a harmless warning from VASP's mixer (BRMIX).", "definitions": "A positive shift is to a higher binding energy. It's that between two peaks of one sample, with one Fermi level, in the limit of few defects. A defect that moves the Fermi level also moves all the peaks together, which isn't counted. A charged defect's own potential is counted, with no screening by free carriers or by a nearby defect of the other sign. The initial-state part is from the Kohn–Sham core level in the ground state, and the screening part is the rest, which is negative where the electrons screen the hole better than at the reference. The final state is the one that an SCF with a closed shell reached, and there are no satellites, widths or intensities. Few atoms lie beside a dilute defect, so a shift doesn't show that its peak could be seen. A small v is a vacancy.", "lab_check": "This method missed its lab check, whose mark was a mean miss of 25%. On 36 shifts of a host's atom with one or two known bonds changed, r²SCAN's mean miss was 0.63 eV, or 56% of the measured shifts' mean size (59% in HSE06 and 52% in PBEsol). Of the 34 that were measured at 0.3 eV or more, it gave 33 the right sign and 1 almost no shift, but it gave the smaller shift of Si–H in silicon the wrong sign. All are lines of O, C, Si, Ge or As, so no metal's line was checked, and none was measured at a lone defect in a bulk crystal. They are of the same bond at a surface, at an interface or in a film, where its strain, screening and charge differ. Our shift was too large in 13 of the 14 where our defect was charged (mostly O–H), and too small in 15 of the 22 where it was neutral. On 6 shifts between two forms of a guest, mostly in heavily doped or implanted samples, r²SCAN's mean miss was 2.55 eV (89%), with every sign right. Most of that miss is from two shifts in SiO₂ between forms of opposite charge, which it made about 2.5 times too large.", "known_error": "In our tests in r²SCAN, a cell about twice as large moved 35 shifts at 16 charged defects by a mean 0.02 eV (1.5% of their mean size) and at most 0.08, and 12 shifts at 6 neutral ones by a mean 0.04 eV (6%) and at most 0.15, at a deep defect in silicon. A cutoff of 600 eV with harder PAW files for the light elements moved 20 shifts by a mean 0.01 eV (0.7%). Like atoms' core levels in the perfect cells differ by up to 0.04 eV, and mostly by under 0.01, so a shift of under 0.1 eV means little. Searching 47 defects again, with three times the random moves, found a state that was over 0.1 eV lower at 5 of their 154 stable charges (3%), all in oxides.", "notes": ["Pt's own line isn't given, as this defect is the reference for Pt's other forms in this crystal.", "In our tests on a few gas molecules, the frozen core of this PAW file for Si made Si 2p shifts about 10% larger than all-electron ΔSCF's in PySCF with bonds to F or Cl, and about 20% with bonds to O."], "lines": [{"line": "Si 2p", "atom": "Si4", "which": "the Si whose bonds the defect changes most, or one of several such, which is on or near a site of its own, 2.1 Å from the nearest part of the defect", "neighbours_in_r²SCAN": "3 C at 1.79 to 2.05 Å and 1 Pt at 2.13 Å", "Bader_charge_in_r²SCAN_e": 2.54, "against": "the line of Si on the same kind of site in the perfect crystal", "shift_eV": {"r²SCAN": -0.27, "HSE06": -0.19, "PBEsol": -0.21}, "shift_from_the_mean_line_of_all_its_sites_eV": {"r²SCAN": -0.29, "HSE06": -0.21, "PBEsol": -0.23}, "agreement_between_methods": "The three methods agree on the sign. They span 0.08 eV, or 36% of their mean size.", "parts_in_r²SCAN_eV": {"initial_state": 0.1, "screening": -0.37}, "alignment_and_images_included_in_r²SCAN_eV": 0.16, "reference_sites_in_r²SCAN": [{"is_this_atom's": true, "share": 0.5, "neighbours": "4 C at 1.88 to 1.89 Å", "Bader_charge_e": 2.74, "shift_from_the_mean_eV": -0.02}, {"share": 0.5, "neighbours": "4 C at 1.89 to 1.90 Å", "Bader_charge_e": 2.73, "shift_from_the_mean_eV": 0.02}]}, {"line": "C 1s", "atom": "C2", "which": "the C whose bonds the defect changes most, or one of several such, which is on or near a site of its own, 2.0 Å from the nearest part of the defect", "neighbours_in_r²SCAN": "3 Si at 1.78 to 1.90 Å and 1 Pt at 2.00 Å", "Bader_charge_in_r²SCAN_e": -2.24, "against": "the line of C on the same kind of site in the perfect crystal", "shift_eV": {"r²SCAN": -0.73, "HSE06": -0.75, "PBEsol": -0.62}, "shift_from_the_mean_line_of_all_its_sites_eV": {"r²SCAN": -0.75, "HSE06": -0.77, "PBEsol": -0.65}, "agreement_between_methods": "The three methods agree on the sign. They span 0.13 eV, or 19% of their mean size.", "parts_in_r²SCAN_eV": {"initial_state": -0.4, "screening": -0.33}, "alignment_and_images_included_in_r²SCAN_eV": 0.16, "reference_sites_in_r²SCAN": [{"is_this_atom's": true, "share": 0.5, "neighbours": "4 Si at 1.88 to 1.90 Å", "Bader_charge_e": -2.73, "shift_from_the_mean_eV": -0.03}, {"share": 0.5, "neighbours": "4 Si at 1.89 Å", "Bader_charge_e": -2.73, "shift_from_the_mean_eV": 0.03}]}, {"line": "C 1s", "atom": "C3", "which": "of the C at and around the defect, the one with the largest initial-state shift, which is on or near a site of its own, 2.0 Å from the nearest part of the defect", "neighbours_in_r²SCAN": "4 Si at 1.78 to 2.12 Å and 1 Pt at 2.02 Å", "Bader_charge_in_r²SCAN_e": -2.31, "against": "the line of C on the same kind of site in the perfect crystal", "shift_eV": {"r²SCAN": 0.41, "HSE06": 0.43, "PBEsol": 0.42}, "shift_from_the_mean_line_of_all_its_sites_eV": {"r²SCAN": 0.39, "HSE06": 0.4, "PBEsol": 0.4}, "agreement_between_methods": "The three methods agree on the sign. They span 0.02 eV, or 5% of their mean size.", "parts_in_r²SCAN_eV": {"initial_state": 0.75, "screening": -0.34}, "alignment_and_images_included_in_r²SCAN_eV": 0.16, "reference_sites_in_r²SCAN": [{"is_this_atom's": true, "share": 0.5, "neighbours": "4 Si at 1.88 to 1.90 Å", "Bader_charge_e": -2.73, "shift_from_the_mean_eV": -0.03}, {"share": 0.5, "neighbours": "4 Si at 1.89 Å", "Bader_charge_e": -2.73, "shift_from_the_mean_eV": 0.03}]}], "structure_in_r²SCAN": {"shape": "One Pt lies between the sites, with 3 C at 2.00 to 2.22 Å and 5 Si at 2.13 to 2.59 Å. Of the host's other atoms, these have drawn apart: Si–C from 1.88 to 3.03 Å.", "largest_force_eV_per_Å": 0.02, "triplet_above_the_closed_shell_at_this_structure_and_k_point_eV": 1.88, "nearest_and_most_shifted_atoms": {"columns": "atom, x, y and z (Å from the defect's middle), Bader charge (e), and initial-state shift (eV; C 1s and Si 2p) from its own site in the perfect crystal, or for one of the defect's own atoms from its reference", "rows": ["Pt1 0.000 0.000 0.000 -0.99 –", "C2 -1.971 0.339 -0.093 -2.24 -0.40", "C3 1.894 0.696 0.041 -2.31 +0.75", "Si4 0.445 1.880 0.886 +2.54 +0.10", "C5 0.076 -2.220 0.026 -2.48 +0.45", "Si6 -1.673 -1.337 0.740 +2.71 +0.05", "Si7 1.727 -1.298 0.754 +2.64 +0.46", "Si8 -1.563 0.550 -1.890 +2.72 -0.13", "Si9 1.681 0.632 -1.868 +2.70 +0.14", "Si10 0.094 -2.110 -1.864 +2.72 -0.01", "C11 0.073 1.493 -2.459 -2.66 +0.14", "C12 0.146 1.559 2.675 -2.74 +0.26", "C13 -1.456 -1.229 -2.507 -2.73 -0.15", "C14 1.647 -1.179 -2.463 -2.72 +0.06", "Si15 0.096 -0.286 3.176 +2.71 +0.32", "C16 -1.473 -1.204 2.601 -2.73 +0.16", "Si17 -3.072 1.488 0.698 +2.76 -0.44", "C18 -3.102 -2.209 0.054 -2.76 -0.26"]}, "primitive_cell_Å": ["3.0779 0.0000 0.0000", "-1.5390 2.6655 0.0000", "0.0000 0.0000 10.0772"], "supercell_matrix": [[0, 4, 0], [2, -1, -1], [-5, -2, 0]], "nearest_image_Å": 12.3}, "run_times": ["r²SCAN relaxation in VASP, with core levels and a triplet's single point (161 atoms): 432 s on 16 vCPUs (AMD EPYC).", "r²SCAN relaxation of the perfect cell in VASP, with core levels and Bader charges (160 atoms): 369 s on 16 vCPUs (AMD EPYC).", "r²SCAN single point in VASP, and its Bader charges in critic2, 2 runs (160 to 161 atoms): 197 to 228 s each on 16 vCPUs (AMD EPYC).", "r²SCAN single points without a core hole and with each, in VASP, from a semilocal warm-up, 3 runs (160 to 161 atoms): 379 to 776 s each on 16 vCPUs (AMD EPYC).", "HSE06 single point without a core hole, in VASP, from a semilocal warm-up, 2 runs (160 to 161 atoms): 625 to 651 s each on 16 vCPUs (AMD EPYC).", "HSE06 single point with a core hole, in VASP, from a semilocal warm-up, 7 runs (160 to 161 atoms): 397 to 755 s each on 16 vCPUs (AMD EPYC, Intel Xeon).", "PBEsol single points without a core hole and with each, in VASP, from a semilocal warm-up, 3 runs (160 to 161 atoms): 191 to 417 s each on 16 vCPUs (AMD EPYC, Intel Xeon).", "PBEsol single point without a core hole, in VASP, from a semilocal warm-up (160 atoms): 72 s on 16 vCPUs (AMD EPYC)."]}